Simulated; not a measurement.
{"formula": "Sr3Te2Se", "space_group": "P-3m1", "property": "refractive index and optical absorption", "method": {"name": "r²SCAN+rVV10 by independent particles, moved to HSE06's gap, without excitons, local fields, phonons or spin–orbit coupling", "program": "dft", "known_error": "In our tests on 54 crystals with direct gaps over 1.2 eV, it missed the refractive index measured below the gap by 3% on average, while Abbe numbers were about a quarter too high, and absorption near the edge was often only half the measured."}, "notes": ["If p, d or f levels of Te form a band edge, spin–orbit coupling mixes them, which can shrink the spread between polarisations.", "The onsets share the error of HSE06's gap. In our tests on 150 semiconductors to which it gave 1 to 4 eV, HSE06 missed the measured gap by 0.3 eV on average, and was up to about 1 eV too narrow in ionic ones.", "The remaining notes are on the crystal's structure and ground state.", "The gap in r²SCAN+rVV10 is typically 20 to 30% too narrow, by our tests.", "With spin–orbit coupling a gap in r²SCAN+rVV10 is usually too narrow, so it needn't be nearer the real one than the gap without."], "caution": "Some of these results are doubtful; see the notes after them.", "values": {"refractive_index_at_long_wavelengths": 2.28, "electronic_permittivity": 5.21, "refractive_index_at_589_nm": 2.43, "birefringence_at_long_wavelengths": 0.005, "birefringence_at_589_nm": 0.003, "abbe_number": null, "onset_of_direct_absorption_at_1_per_μm_eV": 3.21, "onset_above_band_gap_eV": 0.74, "onset_of_direct_absorption_at_10_per_μm_eV": 3.43, "direct_absorption_at_589_nm_per_μm": 0, "efficiency_of_an_ideal_solar_cell_0.5_μm_thick_by_direct_absorption_percent": 2.0}, "structure": {"cell": {"a": 4.61, "c": 11.32}, "sites": [["Sr", "1a", 0, 0, 0], ["Sr", "2d", "1/3", "2/3", 0.3467], ["Te", "2d", "1/3", "2/3", 0.8268], ["Se", "1b", 0, 0, 0.5]], "relaxed_in": "r²SCAN+rVV10", "starting_structure": "a calculated one from the Open Quantum Materials Database"}, "ground_state": {"method": "r²SCAN+rVV10", "program": "dft", "energy_above_hull_meV_per_atom": 15, "magnetic_order": "none"}, "notes_on_the_results": {"notes": ["Every transition is moved up by 0.44 eV, which makes the least direct gap 3.21 eV, as in HSE06. The band gap in HSE06 is 2.47 eV, and without phonons nothing is absorbed between the two.", "The transition across r²SCAN+rVV10's least direct gap, at M, is allowed: its Kane energy 2|p|²/m is 1.98 eV, as a mean over polarisations (3.0 across c and 0.00 along c).", "Some polarisation reaches 1 per μm at 3.21 eV, and at 3.36 eV all of them do, a spread of 0.15 eV. By axis, it is first reached at 3.21 eV across c and 3.36 eV along c.", "Up to 10 eV, the mean ε₂, smoothed, has a peak of 8.0 at 5.8 eV.", "The mean index rises by 0.1316 from 656 to 486 nm, for an Abbe number of 10.9, which doesn't count, since with phonons the crystal would absorb some of that light across its indirect gap.", "Sunlight (AM1.5G) offers 6.6 mA/cm² above the band gap of 2.47 eV, of which a film 500 nm thick on a mirror, with no reflection at its front, absorbs 1.0 by direct transitions. With only the radiative loss of a perfect absorber with that gap, a film's efficiency would be 2.0%. With so indirect a gap a real film also absorbs with a phonon's help, as silicon does, and could be far more efficient.", "Spin–orbit coupling, which is left out, narrows the least direct gap by 0.17 eV, and may move the onsets by as much."]}, "run_times": {"this_property": ["HSE06 single point with band energies (6 atoms, 50 k-points, bands at 1 k-point): 18 s on 16 vCPUs (AMD EPYC).", "r²SCAN+rVV10 single point with independent-particle optics, 2 runs (6 atoms, 72 k-points): 17 s (1 k-point for the optics, 30 empty bands) and 4.2 min (52 empty bands) on 4 vCPUs (AMD EPYC).", "Together these used 23 vCPU-minutes."]}}